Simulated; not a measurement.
{"formula": "Ba3In2Te6", "space_group": "C2/c", "property": "electric field gradients and quadrupole couplings", "method": {"name": "r²SCAN+rVV10", "program": "dft", "known_error": "In our tests on 74 crystals, 83 quadrupole couplings of various elements lay typically 10% from the measured ones, and within 25% four times in five, though small ones can be far off."}, "notes": ["The gradients are for atoms at rest. Vzz is the tensor's principal value of largest size. A coupling is the size of eQVzz/h, for the isotope's tabulated quadrupole moment Q (Stone, IAEA, INDC(NDS)-0833, 2021). A site's number counts its element's sites in the structure's order.", "Spin–orbit coupling is left out, which can move the gradients at and beside In and Te. In our tests it moved some heavy elements' by next to nothing, and Bi's in Bi₂Se₃ by over half.", "The remaining notes are on the crystal's structure and ground state.", "The gap in r²SCAN+rVV10 is typically 20 to 30% too narrow, by our tests.", "With spin–orbit coupling a gap in r²SCAN+rVV10 is usually too narrow, so it needn't be nearer the real one than the gap without."], "caution": "Some of these results are doubtful; see the notes after them.", "structure": {"cell": {"a": 10.348, "b": 16.103, "c": 10.199, "beta": 89.98}, "sites": [["Ba", "4e", 0, 0.0365, 0.25], ["Ba", "8f", 0.0828, 0.3586, 0.0113], ["In", "8f", 0.1813, 0.1568, 0.5737], ["Te", "8f", 0.0809, 0.1357, 0.9586], ["Te", "8f", 0.1688, 0.4647, 0.3168], ["Te", "8f", 0.2138, 0.3147, 0.6832]], "relaxed_in": "r²SCAN+rVV10", "starting_structure": "a guess, made by putting other elements into a known structure and scaling its cell"}, "values": {"sites": {"Ba1": {"Vzz_1e21_V_per_m2": -6.24, "asymmetry": 0.56, "isotope": "137Ba", "quadrupole_coupling_size_MHz": 35.6, "highest_NQR_line_MHz": 18.7}, "Ba2": {"Vzz_1e21_V_per_m2": 5.24, "asymmetry": 0.82, "isotope": "137Ba", "quadrupole_coupling_size_MHz": 29.9, "highest_NQR_line_MHz": 16.6}, "In": {"Vzz_1e21_V_per_m2": 7.75, "asymmetry": 0.85, "Vzz_axis": "towards a neighbouring Te", "isotope": "115In", "quadrupole_coupling_size_MHz": 145, "highest_NQR_line_MHz": 22.6}, "Te1": {"Vzz_1e21_V_per_m2": 33.5, "asymmetry": 0.28}, "Te2": {"Vzz_1e21_V_per_m2": 37.4, "asymmetry": 0.06}, "Te3": {"Vzz_1e21_V_per_m2": -27.2, "asymmetry": 0.34}}}, "ground_state": {"method": "r²SCAN+rVV10", "program": "dft", "energy_above_hull_meV_per_atom": 52, "magnetic_order": "none"}, "notes_on_the_results": {"notes": ["By Löwdin's projections, In's p orbital along the axis of Vzz holds 0.57 electrons, and the two across it 0.62 each on average. These counts move charge from anions to cations, so they compare only between sites with like neighbours, and to about 0.03 electron. In our tests an imbalance of under 0.2 electron followed the gradient poorly.", "Where the asymmetry is near 1, Vzz's sign and axis say little.", "The remaining notes are on the crystal's structure and ground state.", "The ground state's band edges weren't searched for again with spin–orbit coupling, so its gap with that may be too wide."]}, "run_times": {"this_property": ["r²SCAN+rVV10 single point with electric field gradients (22 atoms, 48 k-points): 23 s on 16 vCPUs (AMD EPYC).", "r²SCAN+rVV10 single point (22 atoms, 48 k-points): 42 s on 16 vCPUs (AMD EPYC).", "Together these used 17 vCPU-minutes."]}}